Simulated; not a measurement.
{"fragment": "Cl", "formula": "Cl", "covered_by": "Si*, 16 in the cell, or 14.3 a nm²", "face": "Mo(110)", "about": "Part of a network of reactions for the thermal atomic layer deposition of Mo on itself. The slab was cut from the crystal at rev-vdW-DF2's lattice (a = 3.149 Å), and is 6.7 Å thick, with its lowest 50% of atoms held. In rev-vdW-DF2's tests of this slab with Cl, CO and an adatom, a finer k-mesh than the energies' moved an energy of adsorption by up to 0.03 eV (1.5%), a wider cell (where the site was the same) by 0.02 eV (0.8%), and more held layers by 0.02 eV (0.9%), where the percentages are of those energies' mean size. ", "method": "Plane-wave PAW DFT in our DFT code. rev-vdW-DF2 made the structures and vibrations, from starts that learned potentials proposed, and r²SCAN+rVV10, optB88-vdW and RPBE are single points on those structures. optB88-vdW is close kin to rev-vdW-DF2, so their agreement shows little. RPBE has no dispersion, so it binds large fragments too weakly, to the slab and to each other. A star marks what is adsorbed. Energies are electronic, with no zero-point energy unless they say so. PET-MAD ran with D3 dispersion. The slab is Mo64, with its lowest 32 atoms held, in a cell of 1.12 nm² by 25 Å, with a dipole correction. Its k-mesh is 2×2 shifted for structures and 3×3 for energies, which are extrapolated from a Gaussian smearing of 0.2 eV. Each energy had a search for lower electronic states. rev-vdW-DF2's also tested for a magnet, and the other methods have spin only where it found one. In a bond or a structure the slab's atoms are marked (s) and the layer's (l), and z is from the slab's highest atom under the layer alone. Atoms count as bonded within 1.22 times the sum of their covalent radii plus 0.1 Å, and hollows of different stacking aren't told apart. Wavenumbers are with the slab held still, so by the reduced mass the stretch of a bond to one of its atoms is too low, by up to about half where that atom is much the lighter. The layer is held still too, so the stretch of a heavy atom's bond to one of its light atoms can be several times too low. The layer serves as the surface. Its atoms stay near their places in the lowest arrangement found in which all touch the slab, and none of the slab's moves by over about 1.8 Å. Each energy is taken against that layer alone. Whatever the equation names is added to the whole layer. Whether such a layer would form, or last at a process's temperature, isn't tested here.", "the_layer_alone_in_rev-vdW-DF2": {"copies_by_their_bonds": {"Si to 3 Mo": 9, "Si to 4 Mo": 5, "Si to 2 Mo": 2}, "contacts_of_bonding_length_between_copies": {"Si–Si": 26}}, "known_errors": ["Against 9 binding energies of H, O and small molecules on Ru, Rh and Ir, derived from measurements, the mean absolute error was 0.33 eV (29% of the mean size) in rev-vdW-DF2, 0.49 (43%) in r²SCAN+rVV10, 0.33 (29%) in optB88-vdW and 0.29 (25%) in RPBE. In rev-vdW-DF2, all of them were too strong. RPBE's error is mostly that of NH₃ and two alkanes, which it binds too weakly or not at all. In rev-vdW-DF2, 7 differences between them of over 0.2 eV (0.61 on average) were 25% off, and 100% had the right sign. So rev-vdW-DF2 missed our pass mark (0.2 eV and 25%, with differences under 50% off and 85% right in sign). Trends between faces are barely tested. No measured case had a halogen, a precursor or a large ligand, or was on Mo or a compound.", "That check is of clean faces. Among spectators only two values were checked, water's binding among O on Ru and CO's barrier to burning among O on Rh (with 0.44 of a layer, against the measured 0.5), and the mean absolute error was 0.18 eV (20% of the mean size) in rev-vdW-DF2, 0.33 (37%) in r²SCAN+rVV10, 0.18 (21%) in optB88-vdW and 0.27 (30%) in RPBE. These are too few for a pass.", "A lower arrangement may exist. A fragment that is no step's reactant has seldom had such a start.", "Of 161 random states and tops on covered faces, a search twice as long from another seed found one lower by over 0.1 eV for 29 (18%), by 1.12 eV at most, and only a higher one for 25. It found one for 1 of the 2 that had none.", "In 14 random cases with no spin in the narrower cells, VASP's r²SCAN+rVV10 gave the saddles' heights over their two ends within 0.008 eV of this program's on average (1.0% of their mean size), and 0.04 eV at worst."], "search": "The learned potential PET-MAD relaxed 32 starts. Another learned potential relaxed the lowest again, with more starts. DFT relaxed 2 of the proposed structures.", "reaction": "Cl(g) → Cl*", "its_energy_eV": {"covered": {"rev-vdW-DF2": -3.33, "r²SCAN+rVV10": -3.46, "optB88-vdW": -3.3, "RPBE": -2.82, "range": "0.64 eV, 20% of their mean size (0.16 eV without RPBE)", "signs": "agree"}, "clean": {"rev-vdW-DF2": -4.42, "r²SCAN+rVV10": -4.57, "optB88-vdW": -4.37, "RPBE": -3.83}}, "rise_from_the_clean_face_eV": {"rev-vdW-DF2": 1.09, "r²SCAN+rVV10": 1.11, "optB88-vdW": 1.07, "RPBE": 1.01, "range": "0.10 eV, 9% of their mean size (0.04 eV without RPBE)", "signs": "agree"}, "in_rev-vdW-DF2": {"bonded": "Cl to 1 Si", "bonded_on_the_clean_face": "Cl to 3 Mo", "bonds_to_the_slab_Å": {"Cl1–Si(l)": [2.1]}, "bader_charge_e": -0.73, "work_function_eV": {"the_layer_alone": 4.97, "with_it": 4.95}, "structure_Å": "Cl1 0.00 0.00 3.86; Si(l) 0.21 -0.04 1.77"}, "run_times": ["a search for a fragment's layers with the learned potential PET-MAD (89 atoms): 1,412 s on 16 vCPUs (AMD EPYC).", "anneals by molecular dynamics, and relaxations with a learned potential, and not DFT (80 atoms): 109 s on one shared H100.", "relaxations with a learned potential, and not DFT, 2 runs (80 to 81 atoms): 2 to 6 s each on one shared H100.", "rev-vdW-DF2 relaxation of a slab in our DFT code, 7 runs (80 to 81 atoms): 53 to 104 s each on 16 vCPUs (AMD EPYC).", "rev-vdW-DF2 single point on a slab in our DFT code, with a search for lower electronic states, 4 runs (80 to 81 atoms): 26 to 808 s each on 16 vCPUs (AMD EPYC, Intel Xeon).", "a search for a fragment's poses with the learned potential PET-MAD (81 atoms): 114 s on 16 vCPUs (Intel Xeon).", "r²SCAN+rVV10 single point on a slab in our DFT code, with a search for lower electronic states, 2 runs (80 to 81 atoms): 149 to 474 s each on 16 vCPUs (AMD EPYC, Intel Xeon).", "optB88-vdW single point on a slab in our DFT code, with a search for lower electronic states, 2 runs (80 to 81 atoms): 47 to 135 s each on 16 vCPUs (AMD EPYC, Intel Xeon).", "RPBE single point on a slab in our DFT code, with a search for lower electronic states, 2 runs (80 to 81 atoms): 34 to 78 s each on 16 vCPUs (AMD EPYC).", "rev-vdW-DF2 force constants of an adsorbate by finite differences in our DFT code (81 atoms): 114 s on 16 vCPUs (Intel Xeon)."]}